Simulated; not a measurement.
{"material": "amorphous C₆₃H₂₂Si₉N₆ at 2.760 g/cm³", "nominal_atomic_percent": {"C": 63.0, "H": 22.0, "N": 6.0, "Si": 9.0}, "how_its_cells_were_made": "Learned potentials (NEPs) cooled 6 melts of about 117 atoms (starting temperature 4000 K) at 8.8 to 35 K/ps, at the stated density. Of several coolings of each, the amorphous one of lowest energy was annealed by the learned potential PET-MAD. The amorphous ones were 5 from NEP89. VASP, in r²SCAN+rVV10 without spin, then relaxed each glass's atoms at 0 K. Springs hindered gas molecules from forming while it was hot. The density is an input. So fast a quench leaves far more dangling bonds than a real film has, and the composition may really crystallise or unmix.", "remarks": ["Some of these results are doubtful; see the notes after them."], "cell": "Number 5 of 5. One cell's values scatter about the glass's.", "atoms_in_the_cell": {"C": 72, "H": 25, "N": 7, "Si": 10}, "structure": {"method": "A learned potential's quench, last relaxed in r²SCAN+rVV10 by our DFT code.", "cubic_cell_side_angstrom": 9.139, "positions_angstrom": {"C": [[1.43, 0.76, 3.47], [4.22, 7.74, 4.16], [1.64, 2.16, 3.12], [2.67, 2.57, 2.35], [4.6, 5.63, 4.93], [4.67, 1.65, 6.03], [5.02, 8.8, 1.73], [6.35, 6.91, 7.91], [3.67, 2.52, 0.07], [3.3, 1.62, 1.39], [4.36, 3.96, 6.78], [6.58, 7.47, 3.45], [5.63, 7.73, 4.64], [7.55, 1.83, 7.2], [5.75, 1.29, 8.67], [0.94, 6.83, 2.67], [6.46, 7.62, 0.01], [0.09, 5.58, 2.85], [4.57, 2.56, 7.02], [6.16, 2.65, 4.28], [4.26, 0.75, 2.14], [6.4, 5.85, 1.59], [7.81, 3.98, 6.55], [1.73, 5.37, 6.06], [4.05, 2.01, 4.66], [1.28, 7.86, 4.78], [0.36, 3.96, 4.71], [0.86, 4.38, 2.43], [8.23, 5.97, 8.97], [8.28, 3.3, 5.33], [0.1, 5.48, 4.37], [7.99, 7.58, 4.13], [3.7, 6.43, 3.88], [4.19, 6.92, 0.17], [4.53, 8.43, 6.97], [0.56, 3.2, 3.36], [8.2, 1.06, 3.47], [4.16, 4.78, 7.95], [6.14, 8.98, 5.26], [4.51, 4.31, 5.46], [6.29, 8.67, 2.52], [2.27, 6.1, 3.51], [8.17, 6.38, 5.0], [5.18, 7.04, 7.03], [3.69, 4.06, 0.07], [5.56, 6.56, 5.6], [7.35, 5.99, 7.8], [6.04, 6.19, 2.82], [6.48, 0.79, 7.51], [4.86, 5.54, 3.43], [7.21, 3.18, 7.43], [0.16, 0.17, 3.02], [2.22, 4.81, 2.82], [5.08, 7.89, 0.58], [4.54, 4.1, 3.07], [7.39, 3.3, 4.05], [5.41, 0.4, 6.41], [1.44, 6.2, 4.79], [7.35, 6.7, 0.86], [7.37, 5.26, 6.67], [1.59, 3.91, 5.6], [0.21, 7.89, 3.6], [3.16, 3.9, 2.65], [6.86, 5.79, 5.46], [4.81, 3.28, 4.37], [2.17, 8.91, 4.09], [4.31, 0.92, 3.65], [8.35, 2.48, 3.16], [4.76, 2.1, 8.38], [8.49, 1.88, 5.94], [4.41, 6.15, 8.07], [3.56, 8.89, 4.11]], "H": [[4.36, 4.39, 0.85], [6.2, 2.32, 1.68], [3.0, 2.12, 4.84], [7.1, 8.81, 1.81], [4.17, 8.74, 7.94], [8.43, 4.95, 0.14], [3.32, 6.74, 0.78], [0.81, 4.09, 1.37], [2.64, 5.62, 6.57], [0.92, 5.58, 6.75], [5.23, 3.74, 2.32], [2.72, 4.44, 0.34], [8.64, 6.73, 5.91], [5.93, 0.92, 0.51], [1.58, 5.23, 8.94], [5.84, 5.14, 1.01], [3.67, 8.33, 6.32], [8.24, 5.66, 2.48], [2.44, 3.7, 4.98], [2.63, 7.71, 8.2], [7.95, 7.27, 1.55], [7.34, 4.3, 3.62], [7.48, 4.28, 1.46], [6.56, 3.55, 8.21], [6.6, 4.98, 4.82]], "N": [[2.23, 0.74, 0.76], [0.9, 2.77, 8.28], [1.13, 7.34, 1.36], [1.67, 7.58, 7.9], [8.61, 8.48, 6.78], [1.97, 0.93, 6.9], [8.76, 0.33, 0.14]], "Si": [[1.04, 2.38, 6.56], [6.21, 0.91, 3.77], [1.16, 8.54, 6.62], [8.63, 2.0, 8.82], [7.57, 2.83, 1.5], [7.67, 8.74, 8.17], [0.83, 9.03, 1.27], [7.94, 0.02, 5.3], [2.21, 1.64, 8.48], [0.91, 6.51, 9.0]]}}, "density": {"method": "It's an input.", "g_per_cm3": 2.76}, "pressure": {"method": "The static pressure at that density, in r²SCAN+rVV10 by our DFT code.", "known_error": "It was within 1.5 GPa of VASP's in 19 films. It depends on the quench, and isn't a prediction of a deposited film's stress.", "caution": "Some of these results are doubtful; see the notes after them.", "gpa": 17.1, "notes_on_the_results": {"caution": ["At this density the quenched network is strongly compressed, so the values below aren't those of a film that is free of stress."]}}, "thermal_conductivity": {"method": "Calculated by the harmonic theory of Allen and Feldman, in r²SCAN+rVV10 without spin, by our plane-wave PAW DFT code. That relaxed the cell's atoms again at its volume, to 0.003 eV/Å, and found its force constants by perturbation theory, at 500 eV and the k-point (¼, ¼, ¼). They were interpolated to 4×4×4 wavevectors. The long-ranged forces of the Born charges are left out in this cell, where the filled and empty levels at that k-point, which may be a defect's, lie within 0.5 eV, and the levels there are smeared by 0.05 eV. A mode's diffusivity sums its couplings to the others by the heat flux, and we gave that sum's delta function a Gaussian's standard deviation of 2.6 meV, which is four spacings of the lower half of the modes. The modes have Bose–Einstein statistics, and the structure is frozen at every temperature. Anharmonicity, the long free paths of sound waves, any electrons' heat and a film's interfaces are left out.", "known_error": "It failed its check, and can read far too low. For 17 films of silicon nitride, silicon and carbon at room temperature, it gave a median 0.7 of the measured value, and 0.4 to 1.0 for eight in ten. It told them apart no better than one constant does. Hydrogenated silicon came out at a third of the measured value, and a bulk diamond-like carbon at under a tenth. Three carbon films read 0.8 to 1.5 at room temperature, and 0.4 to 0.9 at 100 K.", "cautions": ["Some of these results are doubtful; see the notes after them."], "at_300_k_w_per_m_k": 1.41, "along_x_y_and_z_at_300_k_w_per_m_k": [1.18, 1.74, 1.3], "by_temperature_w_per_m_k": {"100 K": 0.391, "150 K": 0.692, "200 K": 0.97, "250 K": 1.21, "300 K": 1.41, "400 K": 1.7, "500 K": 1.89, "600 K": 2.02}, "notes_on_the_results": {"cautions": ["In this cell, halving or doubling the Gaussian changes the value at 100 K by 26%."]}}, "notes_on_the_results": {"remarks": ["1 of the 6 melts ended with crystallites or stacked layers, and is left out."]}, "run_times": ["r²SCAN+rVV10 relaxation, perturbation theory and Allen–Feldman sums in our DFT code (114 atoms): 348 s on 16 vCPUs (AMD EPYC)."]}